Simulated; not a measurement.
{"formula": "TlAg2InSe4", "space_group": "I-4", "property": "optical response and colour of a metal", "method": {"name": "r²SCAN+rVV10", "program": "dft", "known_error": "In our tests on 21 metals, its reflectance near 633 nm missed the measured one by 4 percentage points in the median, but by 19 to 28 in copper, TiN and AuAl₂, and in an earlier test by 38 in VN."}, "notes": ["The spectrum is that of independent particles, without local fields or spin–orbit coupling. The free electrons' damping isn't calculated, but taken as 0.1 eV. The transitions between bands are smeared by 0.1 eV, and their lifetimes, which would smooth peaks and dips, are left out.", "A reflectance is a flat surface's at normal incidence, and the colour is that of its mirror reflection in daylight. They and ε are means over polarisations. The film is free-standing and has that mean ε, and the sunlight is AM1.5G. The sphere is far smaller than the wavelength, and a value for a range is a mean over photon energy. The dip is the lowest clear local minimum from 390 to 750 nm, and its place is only rough.", "r²SCAN+rVV10 puts the filled d bands of Ag too high, so any transitions from them begin too low, in a true metal by some tenths of an eV.", "The remaining notes are on the crystal's structure and ground state.", "r²SCAN+rVV10 puts Cu's and Ag's filled d levels too high, so such a compound's gap is typically 0.6 to 1.1 eV too narrow, and can close."], "caution": "Some of these results are doubtful; see the notes after them.", "structure": {"cell": {"a": 6.13, "c": 11.99}, "sites": [["Tl", "2a", 0, 0, 0], ["Ag", "2b", 0, 0, 0.5], ["Ag", "2c", 0, 0.5, 0.25], ["In", "2d", 0, 0.5, 0.75], ["Se", "8g", 0.2441, 0.2482, 0.6277]], "relaxed_in": "r²SCAN+rVV10", "starting_structure": "a calculated one from the Alexandria database"}, "values": {"unscreened_plasma_energy_of_free_electrons_eV": null, "polarisation_of_plasmon_and_onset": "none, as they are those of the mean ε", "lowest_plasmon_eV": null, "interband_onset_eV": null, "reflectance_percent": {"450 nm": 27, "550 nm": 23, "633 nm": 28, "650 nm": 30}, "permittivity_at_633_nm": {"ε1": 3.7, "ε2": 6.3}, "dip_in_reflectance": {"wavelength_nm": 570, "reflectance_percent": 22}, "interband_ε2": {"0.5 eV": 3.6, "0.75 eV": 3.6, "1 eV": 3.8, "1.25 eV": 4.7, "1.5 eV": 8.1, "2 eV": 5.7, "3 eV": 5.8, "5 eV": 7.6}, "colour_CIELAB": {"L*": 56, "a*": 4, "b*": -4, "C*": 6}, "sunlight_absorbed_by_an_opaque_piece_percent": 70, "daylight_through_a_10_nm_film_percent": 63, "width_of_hyperbolic_range_eV": 0.0, "absorption_of_a_small_sphere_in_water_um2_per_um3": {"400 to 700 nm": 12, "700 to 1350 nm": 4.0}, "mean_interband_ε2_from_800_to_2500_nm": 4.5}, "ground_state": {"method": "r²SCAN+rVV10", "program": "dft", "energy_above_hull_meV_per_atom": 31, "magnetic_order": "none"}, "notes_on_the_results": {"notes": ["In this method it is a semimetal, whose few free carriers depend on how the Fermi level is smeared. Their plasma energy comes out about 0.1 eV (0.1 across c and 0.2 along c), which is too rough to count as a value, and the plasmon gets none either.", "Up to 8 eV, the mean ε₂ of the transitions between bands has local peaks of 11 at 1.7 eV, 5.9 at 2.9 eV, 7.6 at 5.0 eV and 8.4 at 6.3 eV. It is already over 1 at 0.3 eV, the lowest energy that is looked at, so no onset is given.", "At 633 nm, depending on the polarisation, it reflects 31% across c and 22% along c, a contrast of 9 points.", "Between 0.5 and 5 eV, a small sphere of it in water absorbs with its most prominent peak at 3.16 eV, where its cross-section for each volume is 20 μm² per μm³ and ε is 2.9 + 5.7i for the polarisation that absorbs most. By 5 eV that cross-section has risen further, to 34. The sphere's plasmon needs ε₁ near −3.5 and a small ε₂.", "From 6.86 eV to 7.30 eV, ε₁ is negative for one polarisation and positive for another. But to count as hyperbolic it has to be larger in size than ε₂ in both, and no such range is 0.05 eV wide. Within that stretch it comes nearest at 7.08 eV, where ε is 0.33 + 5.7i across c and −0.38 + 5.9i along c."]}, "run_times": {"this_property": ["r²SCAN+rVV10 single point with independent-particle optics (8 atoms, 128 k-points, 126 bands, k·p interpolation between the k-points): 1.7 min on 4 vCPUs (Intel Xeon)."]}}